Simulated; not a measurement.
{"formula": "Y3CoSi3", "space_group": "C2/m", "property": "band gap", "method": {"name": "HSE06, without phonons or spin–orbit coupling", "program": "dft", "known_error": "In our tests HSE06 closed several narrow gaps, of up to 0.3 eV, and an optical one of 0.75 eV. A zero can also be false where the real crystal has a lower symmetry."}, "notes": ["The remaining notes are on the crystal's structure and ground state.", "r²SCAN puts the magnetic metals Cr, Fe and Co too low in energy beside many of their compounds, so one that has been made can seem unstable, most of all where that element is among its competing phases.", "r²SCAN can give a metal moments that are too large, or that the real one lacks, and can choose the wrong order."], "values": {"band_gap_eV": 0.0}, "structure": {"cell": {"a": 10.465, "b": 4.187, "c": 13.505, "beta": 110.97}, "sites": [["Y", "4i", 0.028, 0, 0.3814], ["Y", "4i", 0.1023, 0, 0.9206], ["Y", "4i", 0.2478, 0, 0.2273], ["Co", "4i", 0.2526, 0, 0.5872], ["Si", "4i", 0.3558, 0, 0.4556], ["Si", "4i", 0.3893, 0, 0.9235], ["Si", "4i", 0.4448, 0, 0.7587]], "relaxed_in": "r²SCAN", "starting_structure": "a calculated one from the Open Quantum Materials Database"}, "ground_state": {"method": "r²SCAN", "program": "dft", "energy_above_hull_meV_per_atom": 11, "band_gap_eV": 0.0, "magnetic_order": "antiferromagnetic"}, "run_times": {"this_property": ["HSE06 single point with band energies (28 atoms, 36 k-points, bands at 13 k-points, spin-polarised): 2.4 min on 32 vCPUs (AMD EPYC).", "HSE06 single point (28 atoms, 36 k-points, spin-polarised): 95 s on 32 vCPUs (AMD EPYC).", "Together these used 2.1 vCPU-hours."]}}